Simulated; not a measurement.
{"title": "Infrared bands before and after a step. Condensation, on amorphous SiO₂ with 4.1 OH per nm²: first HfCl₄ binds at O–H and loses Cl as HCl; then H₂O replaces the grafted group's Cl with OH, releasing HCl (three times); and in this step the grafted group loses OH as H₂O to another O–H", "sort": "condensation", "process": "Steps of this sort occur in a film's cross-linking during atomic layer deposition. These molecules and this surface are one of many combinations that were calculated for comparison, and need not be a working process.", "equation": "O–H* + O–Hf(OH)₃* → (O)₂Hf(OH)₂* + H₂O", "notation": "A star marks what is bound to the surface. The atoms before a grafted atom count the surface's hydrogens that its ligands have taken, and it may be bonded to more.", "surface": "amorphous SiO₂ with 4.1 OH per nm², carrying the product of O–H* + HfCl₄ → O–HfCl₃* + HCl, and then of O–HfCl₃* + H₂O → O–HfCl₂(OH)* + HCl, and then of O–HfCl₂(OH)* + H₂O → O–HfCl(OH)₂* + HCl, and then of O–HfCl(OH)₂* + H₂O → O–Hf(OH)₃* + HCl. Its Hf atom is bonded to one O and one OH of the face's own", "molecules": ["HfCl₄, hafnium tetrachloride", "H₂O, water"], "series": [{"series": "on several surfaces: first HfCl₄ binds at X–H and loses Cl as HCl; then H₂O replaces the grafted group's Cl with OH, releasing HCl (three times); and in this step the grafted group loses OH as H₂O to another X–H", "what_changes": "the surface", "here": "amorphous SiO₂ with 4.1 OH per nm²"}, {"series": "on amorphous SiO₂ with 4.1 OH per nm²: first MCl₄ binds at O–H and loses Cl as HCl; then H₂O replaces the grafted group's Cl with OH, releasing HCl (three times); and in this step the grafted group loses OH as H₂O to another O–H", "what_changes": "the central atom M", "here": "Hf"}], "method": {"structures": "The slab was cut from a glass that the learned potential PET-MAD-S 1.6 quenched from the melt, and that r²SCAN+rVV10 relaxed to zero stress. Its lower part is held, and the cut bonds there are capped with H or OH. That potential chose which silanols to condense, and annealed the top, and r²SCAN+rVV10 then chose among several forms. This is one patch of 1.5 nm² of one glass, whose sites differ from each other and from other patches'. It has strained small rings, and hollows about 5 Å deep. The first exchange was kept to silanols with another Si's within 3.2 Å, so that a second is in reach. A learned potential (or in a few steps a rule) proposed the step's product, and r²SCAN+rVV10 in our DFT code relaxed it and the surface before the step. Lower forms may exist. The periodic cell is 12.05 by 12.04 Å at 91°, with about 10 Å of vacuum along z. For this record each method relaxed all but the 34 held atoms again, in that same cell, by our quasi-Newton optimiser on VASP's forces, to 0.015 eV/Å unless a doubt says otherwise.", "dft": "Plane-wave PAW DFT in VASP 6.6.1, with a cutoff of 520 eV, the Γ point alone, Gaussian smearing of 0.01 eV, a dipole correction, and no spin unless a note says so. A value is r²SCAN+rVV10's unless it names another method.", "vibrations": "Each method's force constants are from central differences of its forces, at ±0.03 Å, or ±0.015 Å for an H on C, N, O, F or another H. Only the atoms whose positions are listed move: the added and the reacting groups, some other groups whose bond to H the step stretches, shortens or turns, and some of the atoms that hold them. The others are held in place, and atoms that a translation of the slab relates share their constants.", "bands": "A band gathers nearby modes with one assignment, and gives their summed intensity and their mean wavenumber, weighted by the intensities of r²SCAN+rVV10's modes. Another method's modes, and those with every moving H replaced by D, are matched by overlap, and left out where that is poor. Modes under 300 cm⁻¹ aren't given, nor the slab's own, nor most that are dark because like groups move out of phase. A band's coupling is the kinetic energy that the held neighbours would have as free masses, as a share of its own. It's stated from 4%, where the band is less sure, and the band is left out from 8%, or from 30% for a ligand's own motion. Some that are given still lie among the slab's own phonons, and would mix with them.", "assignments": "Our code makes the assignments, by each bond's share of the potential energy and the bends' kinetic energies. Shares are rough for bends, and for bonds in a ring or a bridge, so a name with a share under half is unsure too. “On” lists a group's bonded neighbours, and a dash says nothing of a bond's order. Symmetric and antisymmetric compare a bridge's bonds to like atoms, and otherwise the like bonds of the atom that is named first. A skeletal bend changes the directions of the named atom's bonds to heavy atoms. Its share is scaled down above 1100 cm⁻¹, where such motion is mostly recoil. A group is called hydrogen-bonded if its H points towards a C, N, O or F within 2.2 Å, and weakly so within 2.6 Å. Those limits are 2.3 and 2.9 Å for a heavier chalcogen or halogen, and 1.8 and 2.05 Å for a hydride. A force constant is the Cartesian one between the bond's two atoms, along the bond, and not a valence one.", "intensities": "An intensity is the usual double-harmonic one, per mole of cells, for only the named directions of the field. The normal one is from the slope of the whole cell's dipole, so it includes the slab's screening, and is that for a field in the vacuum. That slope is found from the forces in fields of ±0.1 V/Å in PBEsol, and otherwise from the displacements. The in-plane one sums both directions, from PBEsol's Born charges by perturbation theory, with no dipole correction. These are rough on so few k-points, and what their sum misses zero by is taken off the slab's own heavy atoms. ", "anharmonicity": "“With anharmonicity” is an estimate for stretches of H, which takes each bond as a Morse oscillator whose exponent is from DFT's forces at ±0.06 Å, with one exponent for all of a carbon's H. It's rough for hydrogen-bonded groups."}, "known_errors": ["Against 27 measured bands of groups on oxides and nitrides, mostly as powders or films, r²SCAN+rVV10's wavenumbers (with anharmonicity for stretches of H, and otherwise harmonic) are a median 1.5% off, or 27 cm⁻¹, with 11 too high. 25 are within 6%, and the worst is 9% off. Of 24 differences of 20 cm⁻¹ or more between like bands, 19 have the right sign, and their median error is 60%. 2 more measured bands couldn't be matched with a calculated one. 1 hadn't finished, and couldn't turn the verdict. That missed our marks, which were a median of 2.5%, nine in ten within 6%, four signs in five, and differences to 50%.", "Intensities weren't checked on surfaces. In 21 measured bands of 8 small gases, r²SCAN+rVV10's are a median 18% off, and lie between 0.7 and 1.6 times the measured ones, which are themselves unsure by 10 to 20%.", "The former's intensities of over 10 km/mol changed by a median of under 1% (at most 87%).", "The former's intensities of over 10 km/mol changed by a median 3% (at most 25%).", "Wavenumbers are unscaled, and are for this one structure at rest, with its periodic images moving in phase. Overtones, Fermi resonances, line widths, temperature, other conformers and sites, and coupling to groups that are held are all left out."], "before_the_step": {"moving_atoms": "HfSi₄H₇O₈", "modes_given": "23 of 60", "bands": [{"assignment": "O–H stretch of OH on Hf", "at": "O106", "modes": 1, "harmonic_per_cm": {"r²SCAN+rVV10": 3942, "rev-vdW-DF2": 3818, "PBEsol": 3842}, "with_anharmonicity_per_cm": 3757, "harmonic_with_D_per_cm": 2875, "bond_Å": {"r²SCAN+rVV10": 0.953, "rev-vdW-DF2": 0.963, "PBEsol": 0.963}, "force_constant_eV_per_Å2": 53.8}, {"assignment": "O–H stretch of OH on Si", "at": "O92", "modes": 1, "harmonic_per_cm": {"r²SCAN+rVV10": 3832, "rev-vdW-DF2": 3705, "PBEsol": 3732}, "with_anharmonicity_per_cm": 3648, "harmonic_with_D_per_cm": 2791, "bond_Å": {"r²SCAN+rVV10": 0.961, "rev-vdW-DF2": 0.971, "PBEsol": 0.971}, "force_constant_eV_per_Å2": 50.4}, {"assignment": "O–H stretch of OH on Hf", "at": "O101", "modes": 1, "harmonic_per_cm": {"r²SCAN+rVV10": 3826, "rev-vdW-DF2": 3703, "PBEsol": 3732}, "with_anharmonicity_per_cm": 3642, "harmonic_with_D_per_cm": 2785, "bond_Å": {"r²SCAN+rVV10": 0.961, "rev-vdW-DF2": 0.971, "PBEsol": 0.971}, "force_constant_eV_per_Å2": 50.3}, {"assignment": "O–H stretch of hydrogen-bonded OH on Hf", "at": "O104", "modes": 1, "harmonic_per_cm": {"r²SCAN+rVV10": 3777, "rev-vdW-DF2": 3635, "PBEsol": 3589}, "with_anharmonicity_per_cm": 3582, "harmonic_with_D_per_cm": 2751, "bond_Å": {"r²SCAN+rVV10": 0.963, "rev-vdW-DF2": 0.974, "PBEsol": 0.978}, "force_constant_eV_per_Å2": 49.0, "hydrogen_bond": "2.13 Å from H to O"}, {"assignment": "O–H stretch of hydrogen-bonded OH on Si", "at": "O94", "modes": 1, "harmonic_per_cm": {"r²SCAN+rVV10": 3551, "rev-vdW-DF2": 3384, "PBEsol": 3341}, "with_anharmonicity_per_cm": 3323, "harmonic_with_D_per_cm": 2590, "bond_Å": {"r²SCAN+rVV10": 0.975, "rev-vdW-DF2": 0.988, "PBEsol": 0.991}, "force_constant_eV_per_Å2": 43.9, "hydrogen_bond": "1.91 Å from H to O"}, {"assignment": "O–H stretch of hydrogen-bonded OH on Hf and Si", "at": "O96", "modes": 1, "harmonic_per_cm": {"r²SCAN+rVV10": 3493, "rev-vdW-DF2": 3333, "PBEsol": 3289}, "with_anharmonicity_per_cm": 3265, "harmonic_with_D_per_cm": 2544, "bond_Å": {"r²SCAN+rVV10": 0.978, "rev-vdW-DF2": 0.99, "PBEsol": 0.994}, "force_constant_eV_per_Å2": 41.8, "hydrogen_bond": "1.93 Å from H to O"}, {"assignment": "O–H stretch of hydrogen-bonded OH on Si", "at": "O99", "modes": 1, "harmonic_per_cm": {"r²SCAN+rVV10": 3127, "rev-vdW-DF2": 2994, "PBEsol": 2838}, "with_anharmonicity_per_cm": 2824, "harmonic_with_D_per_cm": 2286, "bond_Å": {"r²SCAN+rVV10": 0.995, "rev-vdW-DF2": 1.008, "PBEsol": 1.019}, "force_constant_eV_per_Å2": 34.7, "hydrogen_bond": "1.64 Å from H to O"}, {"assignment": "bend of OH on Hf and Si", "at": "O96", "modes": 1, "harmonic_per_cm": {"r²SCAN+rVV10": 1174, "rev-vdW-DF2": 1163, "PBEsol": 1142}}, {"assignment": "bend of OH on Si", "at": "O99", "modes": 1, "harmonic_per_cm": {"r²SCAN+rVV10": 1128, "rev-vdW-DF2": 1112, "PBEsol": 1139}, "harmonic_with_D_per_cm": 822, "normal_intensity_km_per_mol": {"r²SCAN+rVV10": 0.7, "rev-vdW-DF2": 0.1, "PBEsol": 27}}, {"assignment": "Si–O stretch of O on Hf and Si", "at": "O97", "share_percent": 64, "modes": 1, "harmonic_per_cm": {"r²SCAN+rVV10": 1106, "rev-vdW-DF2": 1073, "PBEsol": 1080}, "harmonic_with_D_per_cm": 1109, "bond_Å": {"r²SCAN+rVV10": 1.579, "rev-vdW-DF2": 1.59, "PBEsol": 1.588}, "force_constant_eV_per_Å2": 32.2}, {"assignment": "bend of OH on Si", "at": "O94", "share_percent": 45, "mixed_with": "Si–O stretch of OH on Si (28%)", "modes": 1, "harmonic_per_cm": {"r²SCAN+rVV10": 1032, "rev-vdW-DF2": 1022, "PBEsol": 1025}}, {"assignment": "Si–O stretch of OH on Si", "at": "O92 O94 O99", "share_percent": 75, "modes": 3, "harmonic_per_cm": {"r²SCAN+rVV10": 973, "rev-vdW-DF2": 948, "PBEsol": 962}, "range_per_cm": [951, 1001], "by_field_per_cm": {"normal": 982, "in_plane": 971}, "harmonic_with_D_per_cm": 986, "bond_Å": {"r²SCAN+rVV10": 1.607, "rev-vdW-DF2": 1.62, "PBEsol": 1.615}, "force_constant_eV_per_Å2": 30.0}, {"assignment": "Si–O stretch of OH on Hf and Si", "at": "O96", "share_percent": 43, "mixed_with": "torsion of OH on Si (22%)", "modes": 2, "harmonic_per_cm": {"r²SCAN+rVV10": 915, "rev-vdW-DF2": 898, "PBEsol": 921}, "range_per_cm": [895, 919], "by_field_per_cm": {"normal": 895, "in_plane": 915}, "bond_Å": {"r²SCAN+rVV10": 1.643, "rev-vdW-DF2": 1.655, "PBEsol": 1.653}, "force_constant_eV_per_Å2": 23.2}, {"assignment": "bend of OH on Si", "at": "O92", "share_percent": 73, "mixed_with": "motion of the slab's own bonds (16%)", "modes": 1, "harmonic_per_cm": {"r²SCAN+rVV10": 851, "rev-vdW-DF2": 837, "PBEsol": 831}}, {"assignment": "symmetric Hf–O stretch of OH on Hf", "at": "O104 O106", "share_percent": 46, "mixed_with": "motion of the slab's own bonds (40%)", "coupling_percent": 16, "modes": 1, "harmonic_per_cm": {"r²SCAN+rVV10": 711, "rev-vdW-DF2": 694, "PBEsol": 690}, "harmonic_with_D_per_cm": 700, "normal_intensity_km_per_mol": {"r²SCAN+rVV10": 0.6, "rev-vdW-DF2": 21, "PBEsol": 11}, "bond_Å": {"r²SCAN+rVV10": 1.926, "rev-vdW-DF2": 1.935, "PBEsol": 1.925}, "force_constant_eV_per_Å2": 23.9}, {"assignment": "Hf–O stretch of OH on Hf", "at": "O106", "share_percent": 62, "mixed_with": "motion of the slab's own bonds (27%)", "coupling_percent": 11, "modes": 1, "harmonic_per_cm": {"r²SCAN+rVV10": 709, "rev-vdW-DF2": 687, "PBEsol": 699}, "harmonic_with_D_per_cm": 689, "bond_Å": {"r²SCAN+rVV10": 1.918, "rev-vdW-DF2": 1.927, "PBEsol": 1.916}, "force_constant_eV_per_Å2": 25.4}, {"assignment": "antisymmetric Hf–O stretch of OH on Hf", "at": "O104", "share_percent": 51, "mixed_with": "motion of the slab's own bonds (25%)", "coupling_percent": 11, "modes": 1, "harmonic_per_cm": {"r²SCAN+rVV10": 701, "rev-vdW-DF2": 684}, "harmonic_with_D_per_cm": 672, "bond_Å": {"r²SCAN+rVV10": 1.928, "rev-vdW-DF2": 1.937, "PBEsol": 1.927}, "force_constant_eV_per_Å2": 23.4}, {"assignment": "bend of OH on Hf", "at": "O101", "share_percent": 59, "mixed_with": "torsion of OH on Si (17%)", "coupling_percent": 8, "modes": 1, "harmonic_per_cm": {"r²SCAN+rVV10": 644, "rev-vdW-DF2": 637, "PBEsol": 648}, "harmonic_with_D_per_cm": 481, "normal_intensity_km_per_mol": {"r²SCAN+rVV10": 0.1, "rev-vdW-DF2": 0.4, "PBEsol": 1.4}}, {"assignment": "Hf–O stretch of OH on Hf", "at": "O101", "modes": 1, "harmonic_per_cm": {"r²SCAN+rVV10": 574, "rev-vdW-DF2": 558, "PBEsol": 567}, "harmonic_with_D_per_cm": 550, "bond_Å": {"r²SCAN+rVV10": 2.003, "rev-vdW-DF2": 2.014, "PBEsol": 2.007}, "force_constant_eV_per_Å2": 16.8}, {"assignment": "torsion of OH on Hf", "at": "O104", "coupling_percent": 9, "modes": 1, "harmonic_per_cm": {"r²SCAN+rVV10": 498, "rev-vdW-DF2": 473, "PBEsol": 518}, "harmonic_with_D_per_cm": 360, "normal_intensity_km_per_mol": {"r²SCAN+rVV10": 0.7, "rev-vdW-DF2": 0.9, "PBEsol": 0.7}}], "strongest_left_out_for_their_coupling": ["torsion of OH on Si", "bend of OH on Hf and Si", "torsion of OH on Hf", "skeletal bend at Hf on five O", "bend of OH on Hf", "Hf–O stretch of OH on Hf and Si"], "agreement": "rev-vdW-DF2's wavenumbers lie a mean 2.8% below r²SCAN+rVV10's, and it agrees on the order of 33 of 33 pairs of bands 20 to 200 cm⁻¹ apart. PBEsol's wavenumbers lie a mean 2.2% below r²SCAN+rVV10's, and it agrees on the order of 30 of 30 pairs of bands 20 to 200 cm⁻¹ apart."}, "after_the_step": {"moving_atoms": "HfSi₄H₅O₇", "modes_given": "16 of 51", "bands": [{"assignment": "O–H stretch of OH on Hf", "at": "O106", "modes": 1, "harmonic_per_cm": {"r²SCAN+rVV10": 3919, "rev-vdW-DF2": 3804, "PBEsol": 3828}, "with_anharmonicity_per_cm": 3733, "harmonic_with_D_per_cm": 2857, "bond_Å": {"r²SCAN+rVV10": 0.955, "rev-vdW-DF2": 0.964, "PBEsol": 0.964}, "force_constant_eV_per_Å2": 53.2}, {"assignment": "O–H stretch of OH on Hf", "at": "O101", "modes": 1, "harmonic_per_cm": {"r²SCAN+rVV10": 3831, "rev-vdW-DF2": 3710, "PBEsol": 3729}, "with_anharmonicity_per_cm": 3647, "harmonic_with_D_per_cm": 2789, "bond_Å": {"r²SCAN+rVV10": 0.961, "rev-vdW-DF2": 0.971, "PBEsol": 0.971}, "force_constant_eV_per_Å2": 50.6}, {"assignment": "O–H stretch of weakly hydrogen-bonded OH on Hf and Si", "at": "O96", "modes": 1, "harmonic_per_cm": {"r²SCAN+rVV10": 3694, "rev-vdW-DF2": 3569, "PBEsol": 3552}, "with_anharmonicity_per_cm": 3503, "harmonic_with_D_per_cm": 2688, "bond_Å": {"r²SCAN+rVV10": 0.969, "rev-vdW-DF2": 0.979, "PBEsol": 0.982}, "force_constant_eV_per_Å2": 45.9, "hydrogen_bond": "2.55 Å from H to O"}, {"assignment": "O–H stretch of hydrogen-bonded OH on Si", "at": "O94", "modes": 1, "harmonic_per_cm": {"r²SCAN+rVV10": 3422, "rev-vdW-DF2": 3272, "PBEsol": 3190}, "with_anharmonicity_per_cm": 3168, "harmonic_with_D_per_cm": 2498, "bond_Å": {"r²SCAN+rVV10": 0.979, "rev-vdW-DF2": 0.992, "PBEsol": 0.999}, "force_constant_eV_per_Å2": 41.1, "hydrogen_bond": "1.73 Å from H to O"}, {"assignment": "O–H stretch of hydrogen-bonded OH on Si", "at": "O92", "modes": 1, "harmonic_per_cm": {"r²SCAN+rVV10": 3245, "rev-vdW-DF2": 3136, "PBEsol": 2978}, "with_anharmonicity_per_cm": 2959, "harmonic_with_D_per_cm": 2370, "bond_Å": {"r²SCAN+rVV10": 0.988, "rev-vdW-DF2": 0.999, "PBEsol": 1.011}, "force_constant_eV_per_Å2": 36.8, "hydrogen_bond": "1.64 Å from H to O"}, {"assignment": "bend of OH on Si", "at": "O92", "share_percent": 75, "modes": 1, "harmonic_per_cm": {"r²SCAN+rVV10": 1130, "rev-vdW-DF2": 1119, "PBEsol": 1154}, "harmonic_with_D_per_cm": 828}, {"assignment": "Si–O stretch of O on Hf and Si", "at": "O97 O99", "share_percent": 40, "mixed_with": "bend of OH on Hf and Si (16%)", "modes": 1, "harmonic_per_cm": {"r²SCAN+rVV10": 1077, "rev-vdW-DF2": 1051, "PBEsol": 1046}, "harmonic_with_D_per_cm": 1066, "bond_Å": {"r²SCAN+rVV10": 1.603, "rev-vdW-DF2": 1.614, "PBEsol": 1.612}, "force_constant_eV_per_Å2": 27.7}, {"assignment": "Si–O stretch of OH on Si", "at": "O94", "share_percent": 57, "modes": 1, "harmonic_per_cm": {"r²SCAN+rVV10": 1062, "rev-vdW-DF2": 1040, "PBEsol": 1060}, "harmonic_with_D_per_cm": 1022, "bond_Å": {"r²SCAN+rVV10": 1.589, "rev-vdW-DF2": 1.602, "PBEsol": 1.596}, "force_constant_eV_per_Å2": 32.9}, {"assignment": "bend of OH on Hf and Si", "at": "O96", "share_percent": 51, "mixed_with": "Si–O stretch of O on Hf and Si (25%)", "modes": 1, "harmonic_per_cm": {"r²SCAN+rVV10": 1030, "rev-vdW-DF2": 998, "PBEsol": 978}}, {"assignment": "Si–O stretch of OH on Si", "at": "O92", "share_percent": 78, "modes": 1, "harmonic_per_cm": {"r²SCAN+rVV10": 1011, "rev-vdW-DF2": 979, "PBEsol": 1002}, "harmonic_with_D_per_cm": 1011, "bond_Å": {"r²SCAN+rVV10": 1.595, "rev-vdW-DF2": 1.608, "PBEsol": 1.601}, "force_constant_eV_per_Å2": 31.9}, {"assignment": "Si–O stretch of O on Hf and Si", "at": "O97 O99", "share_percent": 72, "modes": 1, "harmonic_per_cm": {"r²SCAN+rVV10": 987, "rev-vdW-DF2": 959, "PBEsol": 965}, "harmonic_with_D_per_cm": 988, "bond_Å": {"r²SCAN+rVV10": 1.603, "rev-vdW-DF2": 1.614, "PBEsol": 1.613}, "force_constant_eV_per_Å2": 27.6}, {"assignment": "bend of OH on Si", "at": "O94", "share_percent": 52, "mixed_with": "Si–O stretch of OH on Si (28%)", "modes": 1, "harmonic_per_cm": {"r²SCAN+rVV10": 957, "rev-vdW-DF2": 946, "PBEsol": 951}}, {"assignment": "Si–O stretch of OH on Hf and Si", "at": "O96", "modes": 1, "harmonic_per_cm": {"r²SCAN+rVV10": 868, "rev-vdW-DF2": 839, "PBEsol": 839}, "harmonic_with_D_per_cm": 883, "bond_Å": {"r²SCAN+rVV10": 1.661, "rev-vdW-DF2": 1.674, "PBEsol": 1.674}, "force_constant_eV_per_Å2": 20.5}, {"assignment": "torsion of OH on Si", "at": "O92", "share_percent": 76, "modes": 1, "harmonic_per_cm": {"r²SCAN+rVV10": 841, "rev-vdW-DF2": 797, "PBEsol": 867}, "harmonic_with_D_per_cm": 615}, {"assignment": "Hf–O stretch of OH on Hf", "at": "O106", "modes": 1, "harmonic_per_cm": {"r²SCAN+rVV10": 720, "rev-vdW-DF2": 703, "PBEsol": 716}, "harmonic_with_D_per_cm": 696, "bond_Å": {"r²SCAN+rVV10": 1.906, "rev-vdW-DF2": 1.914, "PBEsol": 1.902}, "force_constant_eV_per_Å2": 27.2}, {"assignment": "Hf–O stretch of OH on Hf", "at": "O101", "share_percent": 49, "mixed_with": "motion of the slab's own bonds (27%)", "coupling_percent": 23, "modes": 1, "harmonic_per_cm": {"r²SCAN+rVV10": 612, "rev-vdW-DF2": 595, "PBEsol": 602}, "normal_intensity_km_per_mol": {"r²SCAN+rVV10": 0.0, "rev-vdW-DF2": 12, "PBEsol": 6.8}, "bond_Å": {"r²SCAN+rVV10": 1.978, "rev-vdW-DF2": 1.989, "PBEsol": 1.985}, "force_constant_eV_per_Å2": 17.4}], "strongest_left_out_for_their_coupling": ["skeletal bend at Hf on five O", "Hf–O stretch of OH on Hf", "bend of OH on Hf", "torsion of OH on Si", "torsion of OH on Hf", "bend of OH on Hf and Si"], "agreement": "rev-vdW-DF2's wavenumbers lie a mean 2.9% below r²SCAN+rVV10's, and it agrees on the order of 35 of 35 pairs of bands 20 to 200 cm⁻¹ apart. PBEsol's wavenumbers lie a mean 2.3% below r²SCAN+rVV10's, and it agrees on the order of 34 of 35 pairs of bands 20 to 200 cm⁻¹ apart."}, "difference_spectrum": {"about": "r²SCAN+rVV10's harmonic spectrum of the moving groups alone, after the step less before, for a field along the normal, with Gaussian lines 20 cm⁻¹ wide at half height. These are its largest peaks above 1150 cm⁻¹ that come from the bands given, each as the km/mol of one line of the same height. A band that only shifts makes a loss beside a gain, though one of the two can be too low or too weak to be listed. Gases aren't included. Nor are any groups that were held, whose intensities can change by as much or more, as an adsorbate screens or turns them.", "peaks": [{"per_cm": 3943, "mostly": "O–H stretch of OH on Hf"}, {"per_cm": 3918, "mostly": "O–H stretch of OH on Hf"}, {"per_cm": 3828, "mostly": "O–H stretch of OH on Hf"}, {"per_cm": 3777, "mostly": "O–H stretch of hydrogen-bonded OH on Hf"}, {"per_cm": 3694, "mostly": "O–H stretch of weakly hydrogen-bonded OH on Hf and Si"}, {"per_cm": 3551, "mostly": "O–H stretch of hydrogen-bonded OH on Si"}, {"per_cm": 3493, "mostly": "O–H stretch of hydrogen-bonded OH on Hf and Si"}, {"per_cm": 3422, "mostly": "O–H stretch of hydrogen-bonded OH on Si"}, {"per_cm": 3245, "mostly": "O–H stretch of hydrogen-bonded OH on Si"}, {"per_cm": 3127, "mostly": "O–H stretch of hydrogen-bonded OH on Si"}, {"per_cm": 1174, "mostly": "bend of OH on Hf and Si"}], "held_groups": "By PBEsol's forces in fields of ±0.1 V/Å, and with each bond as a local mode, the held bonds' stretches' summed normal intensity goes from 2 to 0 km/mol for 1 O–H."}, "run_times": ["r²SCAN+rVV10 relaxation in VASP, after a rough warm-up in PBEsol, 2 runs (104 to 107 atoms): 582 to 2,412 s each on 32 vCPUs (AMD EPYC).", "r²SCAN+rVV10 force constants and dipole derivatives by finite differences in VASP, after a rough warm-up in PBEsol, 16 runs (104 to 107 atoms): 1,160 to 6,567 s each on 32 vCPUs (AMD EPYC, Intel Xeon).", "rev-vdW-DF2 relaxation in VASP, after a rough warm-up in PBEsol, 2 runs (104 to 107 atoms): 1,436 to 2,041 s each on 16 vCPUs (AMD EPYC).", "rev-vdW-DF2 force constants and dipole derivatives by finite differences in VASP, after a rough warm-up in PBEsol, 13 runs (104 to 107 atoms): 1,127 to 6,470 s each on 16 vCPUs (AMD EPYC, Intel Xeon).", "PBEsol relaxation in VASP, after a rough warm-up in PBEsol, 2 runs (104 to 107 atoms): 1,107 to 1,310 s each on 16 vCPUs (AMD EPYC).", "PBEsol force constants and dipole derivatives by finite differences in VASP, after a rough warm-up in PBEsol, 13 runs (104 to 107 atoms): 372 to 3,947 s each on 16 vCPUs (AMD EPYC, Intel Xeon).", "PBEsol Born charges by perturbation theory in VASP, after a rough warm-up in PBEsol, 2 runs (104 to 107 atoms): 4,623 to 7,521 s each on 16 vCPUs (AMD EPYC).", "PBEsol forces in two fields along the normal in VASP, after a rough warm-up in PBEsol, 2 runs (104 to 107 atoms): 282 to 322 s each on 16 vCPUs (AMD EPYC)."]}